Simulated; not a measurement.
{"formula": "DyCrO4", "space_group": "I4_122", "property": "electronic permittivity and Born charges", "method": {"name": "HSE06 perturbation theory, with the ions held, on the structure from r²SCAN+U (U = 1 eV on Cr), in its magnetic order", "program": "our DFT code", "known_error": "In our tests of HSE06 on 15 magnetic insulators, beside four in which it gave no value or didn't finish, the electronic permittivity was typically 6% from the measured one, and no crystal's mean error was much over 10%, except in two compounds of Eu, whose values were 20 and 51% too high, but no tested crystal had 4f in the core."}, "notes": ["The indices and the reflectance, at normal incidence, hold well below the gap and above the vibrations, and the polarisability is by Clausius and Mossotti's relation. A single permittivity is a mean over directions, and the single index and the reflectance follow from the mean electronic permittivity. The principal indices are listed lowest first, and the birefringence is their spread.", "Tensors have x along a and y in the plane of a and b, and a Born tensor is that of the atom at its site's listed position, with a row for each direction of the field.", "The structure's stability wasn't tested in HSE06.", "The remaining notes are on the crystal's structure and ground state.", "Dy is calculated as trivalent, with its 4f electrons held in the core, so their moment and levels are left out. Its PAW file is pslibrary's, regenerated with an added f projector that was set by agreement with VASP.", "r²SCAN+U can choose the wrong magnetic order, or give one to a crystal that really has none.", "With a U, an order of the d orbitals can distort a crystal far more than it really does."], "caution": "Some of these results are doubtful; see the notes after them.", "values": {"electronic_permittivity": 4.08, "refractive_index": 2.02, "principal_refractive_indices": [1.946, 1.946, 2.164], "birefringence": 0.218, "reflectance_below_the_gap": 0.114, "electronic_polarisability_Å3_per_formula_unit": 9.52, "electronic_permittivity_tensor": [[3.79, 0, 0], [0, 3.79, 0], [0, 0, 4.68]], "born_charges_e": [{"site": "Dy", "mean": 4.49, "tensor": [[4.19, -0.18, 0], [-0.18, 4.19, 0], [0, 0, 5.09]]}, {"site": "Cr", "mean": 3.97, "tensor": [[3.36, 0.45, 0], [0.45, 3.36, 0], [0, 0, 5.2]]}, {"site": "O", "mean": -2.11, "tensor": [[-0.83, 0.18, 0.07], [0.1, -2.94, -1.19], [-0.01, -1.15, -2.57]]}]}, "structure": {"cell": {"a": 7.106, "c": 6.232}, "sites": [["Dy", "4a", 0, 0, 0], ["Cr", "4b", 0, 0, 0.5], ["O", "16g", 0.005, 0.6829, 0.9243]], "relaxed_in": "r²SCAN+U (U = 1 eV on Cr)", "starting_structure": "a measured one from the Crystallography Open Database"}, "ground_state": {"method": "r²SCAN+U", "program": "our DFT code", "energy_above_hull_meV_per_atom": 0, "magnetic_order_without_4f_moments": "ferromagnetic"}, "notes_on_the_results": {"notes": ["Where the gap without exact exchange is narrow or closed, as it is here, HSE06's electronic permittivity can be far off.", "The remaining notes are on the crystal's structure and ground state.", "The crystal's structure is within 0.1 Å of space group I4_1/amd.", "The crystal's relaxation began in space group I4_1/amd with 12 atoms in the primitive cell, and didn't keep that symmetry.", "In our tests on oxides of tetravalent or pentavalent Cr, so narrow a gap in r²SCAN with a U was typically a quarter of HSE06's. So it may be several times too narrow, though the only one that we could set against measurement was too wide."]}, "run_times": {"this_property": ["Our DFT code, HSE06 single point (12 atoms, 45 k-points, spin-polarised): 57 s on 16 vCPUs (AMD EPYC).", "Our DFT code, HSE06 DFPT permittivity and Born charges with their ground state (12 atoms, 45 k-points, spin-polarised): 13 min on 32 vCPUs (Intel Xeon).", "Together these used 7.0 vCPU-hours."]}}